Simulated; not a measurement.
{"material": "amorphous Si₀.₉Al₀.₁O₁.₉₅ on InAlAs₂", "family": "amorphous insulators on silicon, germanium and other cubic channels", "design": {"channel": "InAlAs2", "host": "Si", "guest": "Al", "share": 0.1, "nitrogen": 0}, "what": "one periodic stack of amorphous Si₀.₉Al₀.₁O₁.₉₅ and InAlAs₂(001), with two interfaces", "formula": "Al30In24As40O119Si49", "method": "A stack is periodic, with two abrupt interfaces on InAlAs₂(001), and has no native oxide, interlayer, hydrogen or fixed charge. Both of the channel's faces end in Al and In. The insulator has just enough extra anions to take the electrons of the faces' cut bonds. The channel is an unstrained, ordered cell of eight atoms, and not a random alloy. The insulator was melted and quenched between the faces by the learned potential PET-MAD, with every mass set to 25 u, under restraints that keep the channel whole, its back bonds free of anions, the anions apart and the film unpolarised. Then r²SCAN relaxed it for up to about eight steps at one k-point, with the channel's inner planes held, and lined up the two sides by the potentials at their atoms. The insulator's edges are medians over 6 cells of the glass alone, which PET-MAD quenched and r²SCAN relaxed. They are from PBE0 with 1/ε∞ of exact exchange, in one snapshot of PET-MAD's zero-point and 300 K vibrations. The channel's edges are HSE06's at r²SCAN's lattice, with the valence edge raised as spin–orbit coupling raises r²SCAN's. The code is our DFT code, but for the channel's lattice and spin–orbit shift and the glass's ε∞, which are VASP's.", "check_against_measurements": {"summary": "This method failed its check, against internal photoemission from one group on 12 channels and photoemission from seven groups on silicon. Between channels, a change in the insulator's conduction edge over the channel's valence edge was 0.68 eV off (root mean square), where 0.5 was allowed and predicting no change gives 0.70. A change of insulator was 0.69 eV off for electrons, against 0.64, and 0.87 for holes, against 0.92. Without silica, both were about twice as far off as predicting no change. Against internal photoemission, the conduction edges of insulators other than silica lay 0.5 eV too low on silicon, on average, and 0.5 eV too high on germanium. Barriers for holes were 0.7 eV too high on average, and Al₂O₃'s and HfO₂'s on silicon 0.9 to 2.3 eV too high. Nine of the alloy channels weren't compared, SiGe among them. The channel's gap, which the barrier for electrons subtracts, is unchecked, as are the density, the permittivity and the bonds.", "properties": {}}, "caveats": ["The potential feels no long-range field, and it sets where the ions near the interface end up, and so the interface's dipole. Melting eight pairs again in r²SCAN moved their mean barriers by up to 0.7 eV, and the standard errors leave that out.", "A stack has a gap if r²SCAN gives it over 0.3 eV at its one k-point. The others are averaged in, and the mean is unsound if they are the majority.", "By our own rule, a cell is partly crystallised if its cations' strongest Bragg peak is over half a perfect crystal's. Glassy ones have 0.15 to 0.4 of it, and some lie between.", "The hybrid's gaps of these glasses can miss those of real films by about 2 eV either way. Silica's is 9.9 eV against a measured 8.9 (Afanas'ev and Stesmans, 2000)."], "this_stack": {"electron_barrier_ev": 4.441, "hole_barrier_ev": 3.514, "r2scan_gap_at_one_k_point_ev": 1.289}, "mean_of_all_stacks": {"electron_barrier_ev": 3.741, "hole_barrier_ev": 4.214, "percent_with_a_gap": 100.0}, "partly_crystallised": false, "strongest_bragg_peak_of_the_cations": 0.31, "mean_atom_of_the_channel_faces": {"bonds_to_insulator_anions": 2.0, "bonds_to_insulator_cations": 0.25, "bonds_along_the_face": 0.0, "share_with_under_four_bonds": 0.312}, "largest_force_left_ev_angstrom": 0.116, "quench_ps": 13.8, "structure_from_learned_potential": {"lattice_angstrom": [[11.771, 0.0, 0.0], [0.0, 11.771, 0.0], [0.0, 0.0, 34.662]], "sites_fractional": [["Al", 0.0063, 0.0035, 0.4551], ["In", 0.2765, 0.2821, 0.4179], ["Al", 0.0403, 0.5574, 0.4273], ["In", 0.2539, 0.7662, 0.3967], ["Al", 0.5391, 0.9999, 0.4318], ["In", 0.7909, 0.2562, 0.4251], ["Al", 0.4927, 0.491, 0.4264], ["In", 0.7244, 0.7317, 0.4057], ["As", 0.1091, 0.3907, 0.3859], ["As", 0.4009, 0.1204, 0.3884], ["As", 0.0993, 0.9052, 0.3793], ["As", 0.4034, 0.6258, 0.3776], ["As", 0.6243, 0.3665, 0.387], ["As", 0.9152, 0.1237, 0.3841], ["As", 0.6169, 0.8942, 0.3757], ["As", 0.8986, 0.6291, 0.3796], ["Al", 0.0033, 0.2569, 0.3403], ["In", 0.2572, 0.0096, 0.3403], ["Al", 0.0077, 0.7626, 0.338], ["In", 0.2529, 0.5016, 0.3397], ["Al", 0.5066, 0.2489, 0.342], ["In", 0.7694, 0.0188, 0.3392], ["Al", 0.5051, 0.7565, 0.3365], ["In", 0.7496, 0.4939, 0.3407], ["As", 0.1142, 0.125, 0.2971], ["As", 0.3858, 0.375, 0.2971], ["As", 0.1142, 0.625, 0.2971], ["As", 0.3858, 0.875, 0.2971], ["As", 0.6142, 0.125, 0.2971], ["As", 0.8858, 0.375, 0.2971], ["As", 0.6142, 0.625, 0.2971], ["As", 0.8858, 0.875, 0.2971], ["Al", 0.0, 0.0, 0.2547], ["In", 0.25, 0.25, 0.2547], ["Al", 0.0, 0.5, 0.2547], ["In", 0.25, 0.75, 0.2547], ["Al", 0.5, 0.0, 0.2547], ["In", 0.75, 0.25, 0.2547], ["Al", 0.5, 0.5, 0.2547], ["In", 0.75, 0.75, 0.2547], ["As", 0.1142, 0.375, 0.2122], ["As", 0.3858, 0.125, 0.2122], ["As", 0.1142, 0.875, 0.2122], ["As", 0.3858, 0.625, 0.2122], ["As", 0.6142, 0.375, 0.2122], ["As", 0.8858, 0.125, 0.2122], ["As", 0.6142, 0.875, 0.2122], ["As", 0.8858, 0.625, 0.2122], ["Al", 0.0, 0.25, 0.1698], ["In", 0.25, 0.0, 0.1698], ["Al", 0.0, 0.75, 0.1698], ["In", 0.25, 0.5, 0.1698], ["Al", 0.5, 0.25, 0.1698], ["In", 0.75, 0.0, 0.1698], ["Al", 0.5, 0.75, 0.1698], ["In", 0.75, 0.5, 0.1698], ["As", 0.1142, 0.125, 0.1273], ["As", 0.3858, 0.375, 0.1273], ["As", 0.1142, 0.625, 0.1273], ["As", 0.3858, 0.875, 0.1273], ["As", 0.6142, 0.125, 0.1273], ["As", 0.8858, 0.375, 0.1273], ["As", 0.6142, 0.625, 0.1273], ["As", 0.8858, 0.875, 0.1273], ["Al", 0.9995, 0.0004, 0.0842], ["In", 0.2414, 0.256, 0.0879], ["Al", 0.988, 0.5144, 0.0846], ["In", 0.2512, 0.7491, 0.0833], ["Al", 0.4987, 0.9984, 0.0878], ["In", 0.7468, 0.2586, 0.0828], ["Al", 0.4988, 0.5007, 0.0877], ["In", 0.7492, 0.7541, 0.0836], ["As", 0.1106, 0.3901, 0.0476], ["As", 0.3675, 0.1112, 0.0513], ["As", 0.0943, 0.8593, 0.0434], ["As", 0.4052, 0.628, 0.046], ["As", 0.5969, 0.3794, 0.039], ["As", 0.8947, 0.1454, 0.0383], ["As", 0.6047, 0.8789, 0.0425], ["As", 0.8817, 0.6407, 0.0341], ["Al", 0.0281, 0.2746, 0.9972], ["In", 0.2058, 0.0148, 0.0098], ["Al", 0.9905, 0.7439, 0.9732], ["In", 0.296, 0.4582, 0.0142], ["Al", 0.4677, 0.2336, 0.0079], ["In", 0.73, 0.0334, 0.0086], ["Al", 0.4804, 0.7998, 0.9873], ["In", 0.6874, 0.5637, 0.0041], ["O", 0.1315, 0.4764, 0.8988], ["O", 0.618, 0.6075, 0.4316], ["Si", 0.6682, 0.2397, 0.7072], ["O", 0.8154, 0.1289, 0.5985], ["Si", 0.1428, 0.6834, 0.5965], ["O", 0.9822, 0.8927, 0.9655], ["O", 0.1795, 0.268, 0.9173], ["Al", 0.0602, 0.7068, 0.677], ["Si", 0.6242, 0.5698, 0.7209], ["Si", 0.2609, 0.3405, 0.6391], ["O", 0.3584, 0.9984, 0.5047], ["O", 0.9801, 0.8253, 0.6648], ["O", 0.8601, 0.7143, 0.5194], ["Si", 0.8577, 0.8788, 0.665], ["O", 0.3387, 0.5645, 0.5096], ["O", 0.7302, 0.8864, 0.492], ["Si", 0.7303, 0.7345, 0.6025], ["O", 0.0439, 0.6513, 0.5646], ["O", 0.2712, 0.0583, 0.9511], ["Si", 0.4312, 0.106, 0.8744], ["O", 0.345, 0.7665, 0.8435], ["Si", 0.0732, 0.3549, 0.9139], ["O", 0.6073, 0.5192, 0.7651], ["O", 0.7308, 0.4511, 0.5897], ["O", 0.3458, 0.7525, 0.9729], ["O", 0.1295, 0.3662, 0.6526], ["Si", 0.5744, 0.0372, 0.7577], ["Si", 0.9796, 0.9454, 0.9224], ["O", 0.3515, 0.4329, 0.8823], ["Si", 0.4467, 0.8975, 0.6673], ["Si", 0.5314, 0.5302, 0.8032], ["O", 0.4753, 0.8878, 0.455], ["O", 0.4304, 0.2302, 0.8556], ["Si", 0.8438, 0.1564, 0.5538], ["Si", 0.2412, 0.9924, 0.9103], ["O", 0.5636, 0.1352, 0.9878], ["O", 0.7534, 0.0905, 0.5256], ["Si", 0.9586, 0.7604, 0.7898], ["O", 0.7482, 0.5314, 0.7048], ["O", 0.896, 0.4938, 0.5379], ["O", 0.0381, 0.8649, 0.4694], ["O", 0.305, 0.871, 0.9092], ["O", 0.9219, 0.4099, 0.6788], ["O", 0.2205, 0.9943, 0.642], ["Si", 0.3113, 0.6669, 0.8123], ["O", 0.9512, 0.3954, 0.6039], ["O", 0.508, 0.0076, 0.8557], ["O", 0.6124, 0.9109, 0.746], ["Si", 0.2546, 0.6618, 0.9568], ["O", 0.753, 0.5075, 0.4823], ["O", 0.7789, 0.2242, 0.8969], ["O", 0.3292, 0.9369, 0.5762], ["O", 0.5778, 0.8606, 0.6714], ["Si", 0.3023, 0.0377, 0.5464], ["O", 0.6931, 0.0489, 0.9413], ["O", 0.9609, 0.6225, 0.7023], ["O", 0.9703, 0.1293, 0.5392], ["Si", 0.2907, 0.6773, 0.5295], ["Si", 0.836, 0.7452, 0.905], ["O", 0.6539, 0.8526, 0.829], ["Si", 0.3733, 0.876, 0.4853], ["O", 0.166, 0.0381, 0.5389], ["O", 0.4365, 0.0387, 0.7641], ["Si", 0.139, 0.7759, 0.4703], ["O", 0.7823, 0.434, 0.8806], ["O", 0.1747, 0.7517, 0.706], ["O", 0.3915, 0.3538, 0.522], ["O", 0.7308, 0.0263, 0.8676], ["O", 0.9777, 0.5246, 0.4701], ["O", 0.53, 0.4273, 0.6273], ["O", 0.6095, 0.5639, 0.841], ["O", 0.4311, 0.6209, 0.7964], ["O", 0.7842, 0.8495, 0.7039], ["O", 0.6361, 0.0639, 0.7988], ["Si", 0.8453, 0.3152, 0.8685], ["O", 0.1378, 0.1767, 0.9916], ["Si", 0.6059, 0.7004, 0.9249], ["Si", 0.2663, 0.8921, 0.6147], ["Si", 0.6343, 0.9849, 0.8369], ["O", 0.0001, 0.6292, 0.8019], ["O", 0.519, 0.5267, 0.6957], ["Si", 0.7781, 0.0906, 0.9048], ["Si", 0.3054, 0.0851, 0.6626], ["O", 0.748, 0.2065, 0.6702], ["O", 0.1562, 0.8196, 0.6025], ["Si", 0.8772, 0.4529, 0.4888], ["O", 0.7396, 0.2995, 0.7423], ["Al", 0.5988, 0.516, 0.5964], ["O", 0.1129, 0.63, 0.6372], ["Si", 0.6586, 0.4902, 0.8777], ["Si", 0.9151, 0.6359, 0.5536], ["O", 0.8079, 0.6831, 0.8649], ["O", 0.1703, 0.7161, 0.5099], ["O", 0.3531, 0.291, 0.9818], ["Si", 0.9963, 0.3472, 0.6458], ["Si", 0.7491, 0.0222, 0.4851], ["Si", 0.2484, 0.5233, 0.8813], ["O", 0.9782, 0.3232, 0.8817], ["O", 0.3508, 0.3988, 0.6692], ["O", 0.6444, 0.5716, 0.9158], ["O", 0.6475, 0.0696, 0.4568], ["O", 0.3683, 0.8246, 0.6377], ["O", 0.0871, 0.1129, 0.4729], ["O", 0.9038, 0.0606, 0.9207], ["Si", 0.452, 0.3645, 0.8592], ["O", 0.2321, 0.7104, 0.7789], ["O", 0.894, 0.6801, 0.941], ["O", 0.8258, 0.2923, 0.5487], ["Si", 0.8448, 0.1409, 0.6448], ["Si", 0.6398, 0.5782, 0.4772], ["O", 0.2615, 0.8392, 0.4573], ["Si", 0.0961, 0.1427, 0.5192], ["O", 0.3488, 0.156, 0.5602], ["O", 0.3939, 0.8859, 0.7105], ["O", 0.2782, 0.5299, 0.9622], ["Al", 0.245, 0.2112, 0.957], ["O", 0.4336, 0.0322, 0.6557], ["Si", 0.8451, 0.4026, 0.575], ["Si", 0.4411, 0.4771, 0.5204], ["Si", 0.3624, 0.764, 0.8889], ["Si", 0.8838, 0.5655, 0.7876], ["O", 0.4692, 0.4115, 0.8157], ["Al", 0.7752, 0.7732, 0.826], ["O", 0.4904, 0.7379, 0.9027], ["O", 0.9617, 0.2141, 0.6476], ["O", 0.7773, 0.8291, 0.631], ["O", 0.4829, 0.1202, 0.9182], ["O", 0.043, 0.818, 0.7609], ["O", 0.642, 0.6917, 0.5016], ["Si", 0.1763, 0.8006, 0.7483], ["Si", 0.8854, 0.5127, 0.706], ["O", 0.129, 0.6748, 0.4368], ["O", 0.128, 0.7003, 0.9651], ["O", 0.5597, 0.3129, 0.6928], ["O", 0.5678, 0.3863, 0.8832], ["Si", 0.553, 0.0511, 0.9501], ["O", 0.5077, 0.9272, 0.9608], ["O", 0.6207, 0.7049, 0.7243], ["O", 0.011, 0.3566, 0.9562], ["O", 0.8709, 0.3267, 0.4723], ["O", 0.8634, 0.0158, 0.6614], ["O", 0.2993, 0.0671, 0.8768], ["O", 0.9072, 0.47, 0.7524], ["O", 0.9146, 0.8553, 0.8955], ["O", 0.9031, 0.8482, 0.8187], ["O", 0.6294, 0.653, 0.6142], ["O", 0.5803, 0.6922, 0.9718], ["O", 0.6156, 0.124, 0.7254], ["Al", 0.8042, 0.3571, 0.7821], ["O", 0.5262, 0.5227, 0.5522], ["O", 0.3708, 0.4151, 0.4308], ["O", 0.835, 0.2776, 0.8239], ["Si", 0.4888, 0.4134, 0.6703], ["O", 0.1063, 0.9756, 0.9067], ["O", 0.2807, 0.6528, 0.9058], ["Si", 0.6501, 0.8317, 0.7104], ["O", 0.5274, 0.4948, 0.4796], ["O", 0.7986, 0.4851, 0.8094], ["O", 0.8399, 0.653, 0.5911], ["O", 0.2427, 0.572, 0.838], ["Si", 0.7348, 0.7782, 0.5202], ["O", 0.2622, 0.6518, 0.5741], ["O", 0.7002, 0.8075, 0.5632], ["O", 0.3813, 0.7771, 0.5176], ["O", 0.8651, 0.0335, 0.4618], ["O", 0.2361, 0.9217, 0.759], ["Al", 0.2903, 0.2894, 0.552], ["O", 0.2861, 0.0852, 0.7093], ["O", 0.708, 0.7894, 0.9194], ["O", 0.823, 0.6939, 0.7797], ["O", 0.2732, 0.3684, 0.5942], ["O", 0.1598, 0.261, 0.5268], ["Si", 0.3374, 0.9857, 0.7364], ["O", 0.2826, 0.2058, 0.645]]}, "structure_after_r2scan": {"lattice_angstrom": [[11.771, 0.0, 0.0], [0.0, 11.771, 0.0], [0.0, 0.0, 34.662]], "sites_fractional": [["Al", 0.0017, 0.9847, 0.4541], ["In", 0.2746, 0.2761, 0.4201], ["Al", 0.0343, 0.5476, 0.4262], ["In", 0.2517, 0.7591, 0.3982], ["Al", 0.5315, 0.9841, 0.4313], ["In", 0.7914, 0.2445, 0.4247], ["Al", 0.4933, 0.4851, 0.4234], ["In", 0.7238, 0.7321, 0.4114], ["As", 0.1089, 0.3839, 0.3856], ["As", 0.3991, 0.1161, 0.3893], ["As", 0.0975, 0.8988, 0.3806], ["As", 0.4028, 0.6253, 0.3771], ["As", 0.6261, 0.3576, 0.3866], ["As", 0.9158, 0.1193, 0.3823], ["As", 0.6184, 0.8872, 0.3758], ["As", 0.893, 0.6289, 0.3807], ["Al", 0.0019, 0.2558, 0.3397], ["In", 0.2542, 0.0074, 0.3414], ["Al", 0.0042, 0.7591, 0.3384], ["In", 0.2516, 0.499, 0.3406], ["Al", 0.5042, 0.2458, 0.3423], ["In", 0.767, 0.0164, 0.3393], ["Al", 0.5047, 0.7554, 0.3364], ["In", 0.7484, 0.4929, 0.3415], ["As", 0.1142, 0.125, 0.2971], ["As", 0.3858, 0.375, 0.2971], ["As", 0.1142, 0.625, 0.2971], ["As", 0.3858, 0.875, 0.2971], ["As", 0.6142, 0.125, 0.2971], ["As", 0.8858, 0.375, 0.2971], ["As", 0.6142, 0.625, 0.2971], ["As", 0.8858, 0.875, 0.2971], ["Al", 0.0, 0.0, 0.2547], ["In", 0.25, 0.25, 0.2547], ["Al", 0.0, 0.5, 0.2547], ["In", 0.25, 0.75, 0.2547], ["Al", 0.5, 0.0, 0.2547], ["In", 0.75, 0.25, 0.2547], ["Al", 0.5, 0.5, 0.2547], ["In", 0.75, 0.75, 0.2547], ["As", 0.1142, 0.375, 0.2122], ["As", 0.3858, 0.125, 0.2122], ["As", 0.1142, 0.875, 0.2122], ["As", 0.3858, 0.625, 0.2122], ["As", 0.6142, 0.375, 0.2122], ["As", 0.8858, 0.125, 0.2122], ["As", 0.6142, 0.875, 0.2122], ["As", 0.8858, 0.625, 0.2122], ["Al", 0.0, 0.25, 0.1698], ["In", 0.25, 0.0, 0.1698], ["Al", 0.0, 0.75, 0.1698], ["In", 0.25, 0.5, 0.1698], ["Al", 0.5, 0.25, 0.1698], ["In", 0.75, 0.0, 0.1698], ["Al", 0.5, 0.75, 0.1698], ["In", 0.75, 0.5, 0.1698], ["As", 0.1142, 0.125, 0.1273], ["As", 0.3858, 0.375, 0.1273], ["As", 0.1142, 0.625, 0.1273], ["As", 0.3858, 0.875, 0.1273], ["As", 0.6142, 0.125, 0.1273], ["As", 0.8858, 0.375, 0.1273], ["As", 0.6142, 0.625, 0.1273], ["As", 0.8858, 0.875, 0.1273], ["Al", 0.0007, 0.9988, 0.0836], ["In", 0.2421, 0.2547, 0.088], ["Al", 0.9916, 0.5106, 0.084], ["In", 0.2493, 0.7501, 0.0835], ["Al", 0.5015, 0.9954, 0.087], ["In", 0.7463, 0.2561, 0.0824], ["Al", 0.4987, 0.5005, 0.0865], ["In", 0.7495, 0.7535, 0.0832], ["As", 0.1102, 0.3836, 0.0461], ["As", 0.368, 0.1094, 0.0511], ["As", 0.0916, 0.8548, 0.0423], ["As", 0.3999, 0.6266, 0.0444], ["As", 0.5921, 0.3718, 0.0374], ["As", 0.8905, 0.1399, 0.0371], ["As", 0.6013, 0.8697, 0.041], ["As", 0.8822, 0.6351, 0.0339], ["Al", 0.0252, 0.2644, 0.9964], ["In", 0.2081, 0.0094, 0.0104], ["Al", 0.9765, 0.7132, 0.9694], ["In", 0.2973, 0.4473, 0.0122], ["Al", 0.4649, 0.2239, 0.0046], ["In", 0.7282, 0.0214, 0.0065], ["Al", 0.47, 0.7783, 0.986], ["In", 0.6901, 0.5525, 0.0027], ["O", 0.121, 0.4591, 0.8959], ["O", 0.6163, 0.5953, 0.4313], ["Si", 0.6592, 0.2186, 0.7057], ["O", 0.8113, 0.1048, 0.5981], ["Si", 0.1408, 0.6605, 0.5951], ["O", 0.9622, 0.8616, 0.964], ["O", 0.1698, 0.2506, 0.915], ["Al", 0.0534, 0.6853, 0.6755], ["Si", 0.6161, 0.5481, 0.7194], ["Si", 0.2544, 0.3195, 0.6366], ["O", 0.3591, 0.9826, 0.5043], ["O", 0.9715, 0.8018, 0.6629], ["O", 0.862, 0.6885, 0.5175], ["Si", 0.8494, 0.8559, 0.6639], ["O", 0.335, 0.5485, 0.5066], ["O", 0.7373, 0.8581, 0.4867], ["Si", 0.7266, 0.7169, 0.5996], ["O", 0.0423, 0.6217, 0.5638], ["O", 0.2632, 0.0432, 0.9497], ["Si", 0.4182, 0.0833, 0.8725], ["O", 0.3393, 0.7458, 0.8413], ["Si", 0.0639, 0.3378, 0.9119], ["O", 0.5986, 0.4944, 0.763], ["O", 0.7241, 0.4328, 0.5865], ["O", 0.3366, 0.7312, 0.9695], ["O", 0.122, 0.3428, 0.6497], ["Si", 0.5634, 0.0165, 0.7558], ["Si", 0.9689, 0.915, 0.9212], ["O", 0.3399, 0.4125, 0.8791], ["Si", 0.4368, 0.8746, 0.6658], ["Si", 0.5209, 0.5058, 0.8008], ["O", 0.4655, 0.8689, 0.4525], ["O", 0.4183, 0.2075, 0.8535], ["Si", 0.839, 0.1307, 0.5533], ["Si", 0.2313, 0.9729, 0.91], ["O", 0.5563, 0.1214, 0.9851], ["O", 0.7546, 0.0571, 0.5252], ["Si", 0.9441, 0.74, 0.7871], ["O", 0.7404, 0.5115, 0.7026], ["O", 0.8916, 0.4697, 0.5367], ["O", 0.0283, 0.8469, 0.4703], ["O", 0.2964, 0.8521, 0.9072], ["O", 0.914, 0.3892, 0.6764], ["O", 0.211, 0.9739, 0.6396], ["Si", 0.3037, 0.6474, 0.81], ["O", 0.9419, 0.3676, 0.6019], ["O", 0.4922, 0.9842, 0.8528], ["O", 0.6026, 0.891, 0.7436], ["Si", 0.2446, 0.6416, 0.9538], ["O", 0.7487, 0.4823, 0.48], ["O", 0.7726, 0.1977, 0.8951], ["O", 0.3256, 0.9199, 0.5755], ["O", 0.5675, 0.8359, 0.6697], ["Si", 0.3003, 0.0211, 0.5456], ["O", 0.682, 0.0261, 0.9393], ["O", 0.9551, 0.5996, 0.7005], ["O", 0.9667, 0.109, 0.5388], ["Si", 0.2873, 0.6587, 0.5283], ["Si", 0.8285, 0.7169, 0.9014], ["O", 0.6375, 0.8277, 0.8267], ["Si", 0.3681, 0.8601, 0.4848], ["O", 0.1642, 0.0202, 0.5377], ["O", 0.4257, 0.0178, 0.7622], ["Si", 0.1319, 0.7609, 0.471], ["O", 0.7684, 0.4087, 0.8791], ["O", 0.1656, 0.7337, 0.7044], ["O", 0.38, 0.3359, 0.5171], ["O", 0.7154, 0.0005, 0.8656], ["O", 0.9728, 0.5111, 0.4689], ["O", 0.524, 0.4096, 0.6252], ["O", 0.5985, 0.5391, 0.8386], ["O", 0.4219, 0.598, 0.7937], ["O", 0.7745, 0.8236, 0.7022], ["O", 0.6247, 0.0412, 0.7971], ["Si", 0.835, 0.2918, 0.867], ["O", 0.1363, 0.1682, 0.991], ["Si", 0.598, 0.6818, 0.9227], ["Si", 0.2587, 0.8718, 0.6127], ["Si", 0.619, 0.9604, 0.8347], ["O", 0.9891, 0.6099, 0.7999], ["O", 0.5115, 0.5072, 0.6935], ["Si", 0.7662, 0.0638, 0.9024], ["Si", 0.2967, 0.0642, 0.6603], ["O", 0.7391, 0.1835, 0.6688], ["O", 0.1508, 0.7979, 0.5988], ["Si", 0.8757, 0.4349, 0.4877], ["O", 0.7309, 0.2779, 0.7406], ["Al", 0.5921, 0.4972, 0.5938], ["O", 0.1117, 0.61, 0.6361], ["Si", 0.6458, 0.4671, 0.8759], ["Si", 0.9132, 0.6112, 0.5527], ["O", 0.7965, 0.6586, 0.861], ["O", 0.1656, 0.6984, 0.5099], ["O", 0.3495, 0.2779, 0.9782], ["Si", 0.9882, 0.3233, 0.6442], ["Si", 0.7473, 0.998, 0.4832], ["Si", 0.2383, 0.5042, 0.8783], ["O", 0.9673, 0.3049, 0.8804], ["O", 0.3439, 0.3776, 0.6669], ["O", 0.632, 0.5518, 0.9131], ["O", 0.6404, 0.046, 0.4579], ["O", 0.3576, 0.8023, 0.6363], ["O", 0.0821, 0.0936, 0.4722], ["O", 0.8901, 0.0271, 0.9178], ["Si", 0.4401, 0.3418, 0.8568], ["O", 0.2247, 0.6935, 0.7769], ["O", 0.8805, 0.6471, 0.9376], ["O", 0.814, 0.2657, 0.5473], ["Si", 0.8376, 0.1173, 0.6446], ["Si", 0.6373, 0.5568, 0.4763], ["O", 0.2519, 0.829, 0.4585], ["Si", 0.0915, 0.1235, 0.5184], ["O", 0.346, 0.1404, 0.5587], ["O", 0.3833, 0.8655, 0.7089], ["O", 0.2692, 0.5101, 0.9596], ["Al", 0.2393, 0.1977, 0.9546], ["O", 0.4243, 0.0091, 0.6538], ["Si", 0.8361, 0.377, 0.5729], ["Si", 0.4348, 0.4578, 0.5172], ["Si", 0.3543, 0.7455, 0.8869], ["Si", 0.8749, 0.543, 0.7855], ["O", 0.4591, 0.3871, 0.8131], ["Al", 0.7592, 0.7491, 0.8227], ["O", 0.4826, 0.7219, 0.9009], ["O", 0.9546, 0.1905, 0.6478], ["O", 0.7706, 0.8109, 0.6288], ["O", 0.4728, 0.0962, 0.9158], ["O", 0.0321, 0.7976, 0.7592], ["O", 0.6429, 0.6684, 0.5018], ["Si", 0.1656, 0.782, 0.7467], ["Si", 0.8776, 0.4913, 0.704], ["O", 0.1253, 0.6633, 0.4363], ["O", 0.1169, 0.6778, 0.9618], ["O", 0.5529, 0.2936, 0.6904], ["O", 0.5544, 0.3639, 0.8816], ["Si", 0.5426, 0.0316, 0.949], ["O", 0.4952, 0.9097, 0.9615], ["O", 0.6108, 0.683, 0.7238], ["O", 0.0057, 0.3428, 0.9547], ["O", 0.8755, 0.3079, 0.4718], ["O", 0.856, 0.9932, 0.6619], ["O", 0.2855, 0.0472, 0.8754], ["O", 0.8984, 0.4477, 0.7502], ["O", 0.9171, 0.8203, 0.8925], ["O", 0.8842, 0.8279, 0.815], ["O", 0.6232, 0.6362, 0.6093], ["O", 0.575, 0.677, 0.9697], ["O", 0.6034, 0.104, 0.7235], ["Al", 0.7963, 0.3338, 0.7805], ["O", 0.5193, 0.4993, 0.5497], ["O", 0.3667, 0.4159, 0.4244], ["O", 0.8252, 0.2542, 0.8223], ["Si", 0.4819, 0.3941, 0.668], ["O", 0.097, 0.9506, 0.9084], ["O", 0.2724, 0.6332, 0.9031], ["Si", 0.64, 0.8087, 0.7089], ["O", 0.5233, 0.4756, 0.4773], ["O", 0.7917, 0.4619, 0.8078], ["O", 0.8367, 0.6341, 0.5895], ["O", 0.233, 0.5536, 0.8352], ["Si", 0.7389, 0.7555, 0.5179], ["O", 0.2609, 0.6292, 0.5728], ["O", 0.7049, 0.7929, 0.5601], ["O", 0.3768, 0.7596, 0.5164], ["O", 0.8595, 0.0188, 0.4581], ["O", 0.2234, 0.9044, 0.7569], ["Al", 0.2845, 0.272, 0.5498], ["O", 0.2768, 0.0653, 0.7068], ["O", 0.7029, 0.7673, 0.916], ["O", 0.8118, 0.6697, 0.7765], ["O", 0.2683, 0.3506, 0.592], ["O", 0.1541, 0.2426, 0.5255], ["Si", 0.3266, 0.966, 0.7345], ["O", 0.2774, 0.1846, 0.6418]]}, "definitions": "The barrier for holes is the channel's valence edge less the insulator's, and that for electrons is the insulator's conduction edge less the channel's. By our own rule, the glass's valence edge passes over one filled level for every 20 anions, which in oxides usually puts it 0.2 to 0.7 eV under the highest, and with nitrogen can put it further. Its conduction edge passes over up to as many empty levels that are spread over fewer than ten atoms.", "run_times": ["r²SCAN and HSE06 on the channel's crystal in our DFT code (8 atoms): 322 s on 16 vCPUs (Intel Xeon).", "melt, quench and vibrations of the glass with PET-MAD, 6 runs (118 atoms): 2,426 to 2,746 s each on 4 vCPUs (AMD EPYC).", "r²SCAN relaxation of the glass in our DFT code, 6 runs (118 atoms): 82 to 181 s each on 16 vCPUs (AMD EPYC, Intel Xeon).", "levels of the glass in our DFT code, once with HSE06 and twice with dielectric-dependent PBE0, 6 runs (118 atoms): 219 to 574 s each on 16 vCPUs (AMD EPYC, Intel Xeon).", "melt and quench of the insulator on the channel with PET-MAD, 10 runs (262 atoms): 697 to 2,441 s each on 16 vCPUs (AMD EPYC, Intel Xeon).", "r²SCAN relaxation of the stack in our DFT code, 10 runs (262 atoms): 252 to 431 s each on 16 vCPUs (AMD EPYC, Intel Xeon)."]}